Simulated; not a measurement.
{"formula": "YPSe3S", "space_group": "P-1", "property": "electronic permittivity and Born charges", "method": {"name": "HSE06 perturbation theory, with the ions held, on the structure from r²SCAN+rVV10", "program": "dft", "known_error": "In our tests of HSE06 on 19 crystals without moments, the electronic permittivity was typically 2% from the measured one, and at worst 35% too low."}, "notes": ["The indices and the reflectance, at normal incidence, hold well below the gap and above the vibrations, and the polarisability is by Clausius and Mossotti's relation. A single permittivity is a mean over directions, and the single index and the reflectance follow from the mean electronic permittivity. The principal indices are listed lowest first, and the birefringence is their spread.", "Tensors have x along a and y in the plane of a and b, and a Born tensor is that of the atom at its site's listed position, with a row for each direction of the field. An element's sites are numbered in the structure's order.", "The structure's stability wasn't tested in HSE06.", "The remaining notes are on the crystal's structure and ground state.", "The gap in r²SCAN+rVV10 is typically 20 to 30% too narrow, by our tests."], "caution": "The crystal's structure or ground state is in some doubt; see the notes after the results.", "values": {"electronic_permittivity": 5.48, "refractive_index": 2.34, "principal_refractive_indices": [2.126, 2.417, 2.468], "birefringence": 0.342, "reflectance_below_the_gap": 0.161, "electronic_polarisability_Å3_per_formula_unit": 22.4, "electronic_permittivity_tensor": [[6.08, 0.02, -0.13], [0.02, 5.83, 0.11], [-0.13, 0.11, 4.54]], "born_charges_e": [{"site": "Y", "mean": 3.21, "tensor": [[4.3, 0.19, -0.1], [-0.08, 3.29, -0.04], [0.13, 0.23, 2.04]]}, {"site": "P", "mean": 2.19, "tensor": [[3.06, 0.03, -0.14], [0.26, 2.19, 0.31], [-0.37, 0.14, 1.31]]}, {"site": "Se1", "mean": -1.27, "tensor": [[-1.4, -0.09, 0.01], [0.15, -1.65, -0.11], [-0.05, -0.06, -0.75]]}, {"site": "Se2", "mean": -1.35, "tensor": [[-1.59, -0.17, 0.15], [-0.39, -1.85, 0.34], [0.1, 0.09, -0.6]]}, {"site": "Se3", "mean": -1.33, "tensor": [[-1.9, 0.1, 0.01], [0.06, -1.29, -0.26], [-0.01, -0.24, -0.81]]}, {"site": "S", "mean": -1.45, "tensor": [[-2.47, -0.06, 0.08], [0, -0.69, -0.22], [0.21, -0.17, -1.19]]}]}, "structure": {"cell": {"a": 6.612, "b": 6.849, "c": 7.009, "alpha": 83.98, "beta": 87.41, "gamma": 83.88}, "sites": [["Y", "2i", 0.2085, 0.2059, 0.0681], ["P", "2i", 0.3083, 0.7673, 0.7967], ["Se", "2i", 0.0928, 0.0353, 0.7312], ["Se", "2i", 0.1133, 0.532, 0.7531], ["Se", "2i", 0.3833, 0.7647, 0.104], ["S", "2i", 0.438, 0.2462, 0.3716]], "relaxed_in": "r²SCAN+rVV10", "starting_structure": "a calculated one from the Open Quantum Materials Database"}, "ground_state": {"method": "r²SCAN+rVV10", "program": "dft", "energy_above_hull_meV_per_atom": 11, "magnetic_order": "none"}, "notes_on_the_results": {"notes": ["Light that passes straight through the layers has indices of 2.414 and 2.466, which differ by 0.052.", "The remaining notes are on the crystal's structure and ground state.", "Another structure of this formula, one from OQMD in space group P-1 too but with its atoms arranged differently, lies 10 meV per atom below the crystal."]}, "run_times": {"this_property": ["HSE06 single point (12 atoms, 16 k-points): 36 s on 16 vCPUs (Intel Xeon).", "HSE06 DFPT permittivity and Born charges with their ground state (12 atoms, 16 k-points, further k-points of its own for the field's response): 17 min on 16 vCPUs (Intel Xeon).", "Together these used 4.6 vCPU-hours."]}}